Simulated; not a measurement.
{"formula": "CdAlAsSe", "space_group": "R3m", "property": "Seebeck coefficient against doping and temperature", "of": {"carriers": "holes"}, "method": {"name": "Boltzmann equation at a constant relaxation time, on HSE06's bands with spin–orbit coupling, as our own script fitted them to its levels and r²SCAN's", "program": "The DFT code and BoltzTraP2 26.3.1"}, "notes": ["BoltzTraP2 interpolated the bands from 138 k-points that symmetry leaves distinct, and misses further points near the edges by about 1 meV.", "Each mass is that of one parabolic band with as many holes and the same conductivity or Seebeck coefficient.", "The values without an axis are for grains of all orientations side by side.", "While one sign of carrier conducts, the coefficient depends on how the relaxation time changes with energy, and not on its length. The second set of values has scattering in proportion to the density of states, which in doped crystals missed measurements by more, nearly always falling short, and sometimes had the wrong sign.", "Doping only moves the Fermi level in the static crystal's bands, which is crude at 10²¹ per cm³. Phonon drag and polarons are left out, and whether the crystal can be so doped or so heated isn't calculated.", "The remaining notes are on the crystal's structure and ground state.", "The gap in r²SCAN+rVV10 is typically 20 to 30% too narrow, by our tests."], "caution": "Some of these results are doubtful; see the notes after them.", "structure": {"cell": {"a": 4.104, "c": 20.663}, "sites": [["Cd", "3a", 0, 0, 0], ["Al", "3a", 0, 0, 0.4935], ["As", "3a", 0, 0, 0.1254], ["Se", "3a", 0, 0, 0.6105]], "relaxed_in": "r²SCAN+rVV10", "starting_structure": "a calculated one, made by putting other elements into a structure from the Materials Project or the Crystallography Open Database and relaxing it with the learned potential PET-OMat"}, "values": {"net_doping_per_cm3": [1e+18, 1e+19, 1e+20, 1e+21], "seebeck_coefficient_microvolt_per_K": {"300 K": [402, 222, 112, 43], "600 K": [558, 365, 201, 84], "900 K": [646, 450, 266, 122]}, "seebeck_coefficient_with_scattering_by_density_of_states_microvolt_per_K": {"300 K": [306, 126, 36, 15], "600 K": [434, 242, 95, 33], "900 K": [519, 324, 152, 53]}, "seebeck_coefficient_by_axis_microvolt_per_K": {"a": {"300 K": [396, 216, 108, 41], "600 K": [551, 358, 196, 80], "900 K": [639, 443, 259, 116]}, "c": {"300 K": [445, 262, 130, 52], "600 K": [595, 400, 223, 100], "900 K": [679, 482, 293, 144]}}, "conductivity_over_relaxation_time_1e18_per_ohm_m_s": {"300 K": [0.06, 0.55, 4.0, 34], "600 K": [0.044, 0.43, 3.9, 33], "900 K": [0.038, 0.38, 3.6, 32]}, "conductivity_over_relaxation_time_by_axis_1e18_per_ohm_m_s": {"a": {"300 K": [0.079, 0.72, 5.0, 40], "600 K": [0.055, 0.54, 4.8, 38], "900 K": [0.047, 0.46, 4.4, 36]}, "c": {"300 K": [0.02, 0.2, 2.0, 21], "600 K": [0.021, 0.21, 2.1, 22], "900 K": [0.021, 0.21, 2.1, 22]}}, "fermi_level_below_the_valence_band_top_eV": {"300 K": [-0.05, 0.01, 0.11, 0.33], "600 K": [-0.19, -0.06, 0.08, 0.32], "900 K": [-0.35, -0.17, 0.02, 0.3]}, "conductivity_mass_in_electron_masses": {"300 K": [0.47, 0.52, 0.7, 0.84], "600 K": [0.65, 0.66, 0.73, 0.86], "900 K": [0.74, 0.75, 0.78, 0.89]}, "seebeck_mass_in_electron_masses": {"300 K": [0.49, 0.54, 0.89, 1.5], "600 K": [0.82, 0.85, 1.0, 1.5], "900 K": [1.1, 1.1, 1.2, 1.5]}, "highest_power_factor_over_relaxation_time_1e10_W_per_m_K2_s": {"300 K": 6.7, "600 K": 23, "900 K": 47}, "doping_at_that_power_factor_per_cm3": {"300 K": 4e+20, "600 K": 8e+20, "900 K": 1e+21}, "seebeck_coefficient_at_that_power_factor_microvolt_per_K": {"300 K": 67, "600 K": 94, "900 K": 122}, "with_a_coefficient_of_at_least_100_microvolt_per_K": {"highest_power_factor_over_relaxation_time_1e10_W_per_m_K2_s": {"300 K": 5.7, "600 K": 23}, "doping_at_that_power_factor_per_cm3": {"300 K": 1e+20, "600 K": 7e+20}, "seebeck_coefficient_at_that_power_factor_microvolt_per_K": {"300 K": 100, "600 K": 100}}, "gap_of_these_bands_eV": 1.89}, "ground_state": {"method": "r²SCAN+rVV10", "program": "dft", "energy_above_hull_meV_per_atom": 11, "magnetic_order": "none"}, "notes_on_the_results": {"notes": ["The bands are r²SCAN's, corrected by a fit to HSE06's own levels at 58 k-points. Near the edges the fit misses a point that is left out of it by about 1 meV, on average.", "The bands have a gap of 1.89 eV, against a gap of 1.56 eV in r²SCAN with spin–orbit coupling.", "Within 0.3 eV of their top, the valence bands have maxima at Γ (one valley) and at Γ (one valley, 0.14 eV lower).", "The highest power factor is sought among the dopings of 10¹⁷ to 10²¹ per cm³ that give the coefficient the carriers' own sign, and leave the Fermi level within 0.5 eV of the gap. At 900 K it is still rising at one of those limits. At 300 and 600 K its coefficient is under 100 μV/K in size, so the carriers' own conduction of heat would leave a poor thermoelectric."], "on_the_method": {"known_error": "In our only tests with gaps over 1 eV in r²SCAN, on three oxides and TiCoSb, whose gaps reach 2.2 eV, it fell short of all 14 measured coefficients, typically by a third."}}, "run_times": {"this_property": ["r²SCAN single point, 2 runs (4 atoms): 6 s (108 k-points) and 7 s (400 k-points) on 4 vCPUs (Intel Xeon 6975P-C).", "r²SCAN single point with band energies, 2 runs (4 atoms, 108 k-points): 4 s (bands at 3 k-points) and 10 s (bands at 68 k-points) on 4 vCPUs (Intel Xeon).", "r²SCAN+SOC single point with band energies, 5 runs (4 atoms, 108 k-points): from 13 s (bands at 12 k-points) to 22 s (bands at 66 k-points) on 4 vCPUs (AMD EPYC), summing to 89 s.", "Gaussian-process model of a hybrid's correction to the bands, 3 runs: 1 s each on 4 vCPUs (AMD EPYC), summing to 3 s.", "HSE06+SOC single point with band energies, 2 runs (4 atoms, 50 k-points, light settings): 55 s (bands at 28 k-points) and 57 s (bands at 20 k-points) on 16 vCPUs (AMD EPYC).", "BoltzTraP2, band interpolation and Boltzmann transport (4 atoms, 12 bands, 138 irreducible k-points): 15 s on 4 vCPUs (AMD EPYC).", "BoltzTraP2, band interpolation and search for valleys (4 atoms, 12 bands, 138 irreducible k-points): 11 s on 4 vCPUs (AMD EPYC).", "Together these used 40 vCPU-minutes."]}}